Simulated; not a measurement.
{"material": "amorphous Ga₀.₆Zr₀.₄O₁.₇ on Si₃Ge", "family": "amorphous insulators on silicon, germanium and other cubic channels", "design": {"channel": "Si3Ge", "host": "Ga", "guest": "Zr", "share": 0.4, "nitrogen": 0}, "what": "one periodic stack of amorphous Ga₀.₆Zr₀.₄O₁.₇ and Si₃Ge(001), with two interfaces", "formula": "Ga28Zr19Ge24O96Si64", "method": "A stack is periodic, with two abrupt interfaces on Si₃Ge(001), and has no native oxide, interlayer, hydrogen or fixed charge. The insulator has just enough extra anions to take the electrons of the faces' cut bonds. The channel is an unstrained, ordered cell of eight atoms, and not a random alloy. The insulator was melted and quenched between the faces by the learned potential PET-MAD, with every mass set to 25 u, under restraints that keep the channel whole, its back bonds free of anions, the anions apart and the film unpolarised. Then r²SCAN relaxed it for up to about eight steps at one k-point, with the channel's inner planes held, and lined up the two sides by the potentials at their atoms. The insulator's edges are medians over 6 cells of the glass alone, which PET-MAD quenched and r²SCAN relaxed. They are from PBE0 with 1/ε∞ of exact exchange, in one snapshot of PET-MAD's zero-point and 300 K vibrations. The channel's edges are HSE06's at r²SCAN's lattice, with the valence edge raised as spin–orbit coupling raises r²SCAN's. The code is our DFT code, but for the channel's lattice and spin–orbit shift and the glass's ε∞, which are VASP's.", "check_against_measurements": {"summary": "This method failed its check, against internal photoemission from one group on 12 channels and photoemission from seven groups on silicon. Between channels, a change in the insulator's conduction edge over the channel's valence edge was 0.68 eV off (root mean square), where 0.5 was allowed and predicting no change gives 0.70. A change of insulator was 0.69 eV off for electrons, against 0.64, and 0.87 for holes, against 0.92. Without silica, both were about twice as far off as predicting no change. Against internal photoemission, the conduction edges of insulators other than silica lay 0.5 eV too low on silicon, on average, and 0.5 eV too high on germanium. Barriers for holes were 0.7 eV too high on average, and Al₂O₃'s and HfO₂'s on silicon 0.9 to 2.3 eV too high. Nine of the alloy channels weren't compared, SiGe among them. The channel's gap, which the barrier for electrons subtracts, is unchecked, as are the density, the permittivity and the bonds.", "properties": {}}, "caveats": ["The potential feels no long-range field, and it sets where the ions near the interface end up, and so the interface's dipole. Melting eight pairs again in r²SCAN moved their mean barriers by up to 0.7 eV, and the standard errors leave that out.", "A stack has a gap if r²SCAN gives it over 0.3 eV at its one k-point. The others are averaged in, and the mean is unsound if they are the majority.", "By our own rule, a cell is partly crystallised if its cations' strongest Bragg peak is over half a perfect crystal's. Glassy ones have 0.15 to 0.4 of it, and some lie between.", "The hybrid's gaps of these glasses can miss those of real films by about 2 eV either way. Silica's is 9.9 eV against a measured 8.9 (Afanas'ev and Stesmans, 2000)."], "this_stack": {"electron_barrier_ev": 0.257, "hole_barrier_ev": 4.116, "r2scan_gap_at_one_k_point_ev": 0.698}, "mean_of_all_stacks": {"electron_barrier_ev": 0.639, "hole_barrier_ev": 3.735, "percent_with_a_gap": 90.0}, "partly_crystallised": false, "strongest_bragg_peak_of_the_cations": 0.22, "mean_atom_of_the_channel_faces": {"bonds_to_insulator_anions": 2.062, "bonds_to_insulator_cations": 0.0, "bonds_along_the_face": 0.0, "share_with_under_four_bonds": 0.0}, "largest_force_left_ev_angstrom": 0.113, "quench_ps": 14.4, "structure_from_learned_potential": {"lattice_angstrom": [[10.99, 0.0, 0.0], [0.0, 10.99, 0.0], [0.0, 0.0, 31.774]], "sites_fractional": [["Si", 0.0312, 0.0142, 0.4292], ["Si", 0.2328, 0.2227, 0.4345], ["Si", 0.9821, 0.469, 0.4362], ["Si", 0.2736, 0.7711, 0.4331], ["Si", 0.4728, 0.9819, 0.4346], ["Si", 0.7791, 0.2635, 0.4341], ["Si", 0.5251, 0.5066, 0.4366], ["Si", 0.7253, 0.7204, 0.4376], ["Ge", 0.1241, 0.3675, 0.3916], ["Si", 0.3773, 0.1263, 0.3901], ["Ge", 0.1311, 0.8681, 0.3875], ["Si", 0.3822, 0.6216, 0.3935], ["Ge", 0.6302, 0.368, 0.3916], ["Si", 0.8843, 0.1255, 0.3899], ["Ge", 0.6237, 0.8705, 0.3941], ["Si", 0.8773, 0.6216, 0.3945], ["Si", 0.0008, 0.2492, 0.3452], ["Ge", 0.2534, 0.002, 0.3449], ["Si", 0.9966, 0.7453, 0.3476], ["Ge", 0.2517, 0.5008, 0.3485], ["Si", 0.5013, 0.2497, 0.3471], ["Ge", 0.7505, 0.9997, 0.3484], ["Si", 0.4993, 0.7482, 0.3474], ["Ge", 0.7522, 0.5014, 0.3472], ["Si", 0.1236, 0.1264, 0.3026], ["Si", 0.3764, 0.3736, 0.3026], ["Si", 0.1236, 0.6264, 0.3026], ["Si", 0.3764, 0.8736, 0.3026], ["Si", 0.6236, 0.1264, 0.3026], ["Si", 0.8764, 0.3736, 0.3026], ["Si", 0.6236, 0.6264, 0.3026], ["Si", 0.8764, 0.8736, 0.3026], ["Si", 0.9986, 0.0014, 0.2604], ["Si", 0.2514, 0.2486, 0.2604], ["Si", 0.9986, 0.5014, 0.2604], ["Si", 0.2514, 0.7486, 0.2604], ["Si", 0.4986, 0.0014, 0.2604], ["Si", 0.7514, 0.2486, 0.2604], ["Si", 0.4986, 0.5014, 0.2604], ["Si", 0.7514, 0.7486, 0.2604], ["Ge", 0.1236, 0.3736, 0.2171], ["Si", 0.3764, 0.1264, 0.2171], ["Ge", 0.1236, 0.8736, 0.2171], ["Si", 0.3764, 0.6264, 0.2171], ["Ge", 0.6236, 0.3736, 0.2171], ["Si", 0.8764, 0.1264, 0.2171], ["Ge", 0.6236, 0.8736, 0.2171], ["Si", 0.8764, 0.6264, 0.2171], ["Si", 0.9986, 0.2486, 0.1729], ["Ge", 0.2514, 0.0014, 0.1729], ["Si", 0.9986, 0.7486, 0.1729], ["Ge", 0.2514, 0.5014, 0.1729], ["Si", 0.4986, 0.2486, 0.1729], ["Ge", 0.7514, 0.0014, 0.1729], ["Si", 0.4986, 0.7486, 0.1729], ["Ge", 0.7514, 0.5014, 0.1729], ["Si", 0.1236, 0.1264, 0.1297], ["Si", 0.3764, 0.3736, 0.1297], ["Si", 0.1236, 0.6264, 0.1297], ["Si", 0.3764, 0.8736, 0.1297], ["Si", 0.6236, 0.1264, 0.1297], ["Si", 0.8764, 0.3736, 0.1297], ["Si", 0.6236, 0.6264, 0.1297], ["Si", 0.8764, 0.8736, 0.1297], ["Si", 0.9958, 0.0047, 0.0859], ["Si", 0.2491, 0.2514, 0.0876], ["Si", 0.9989, 0.5, 0.0869], ["Si", 0.2496, 0.7514, 0.0868], ["Si", 0.4962, 0.0026, 0.0865], ["Si", 0.7532, 0.2502, 0.085], ["Si", 0.5023, 0.498, 0.0904], ["Si", 0.7489, 0.7474, 0.0858], ["Ge", 0.0962, 0.3479, 0.0452], ["Si", 0.3834, 0.1389, 0.0436], ["Ge", 0.1199, 0.8745, 0.0425], ["Si", 0.3707, 0.6108, 0.0497], ["Ge", 0.6167, 0.3732, 0.0441], ["Si", 0.8824, 0.1365, 0.039], ["Ge", 0.6052, 0.8614, 0.0431], ["Si", 0.8776, 0.6233, 0.0418], ["Si", 0.0079, 0.1774, 0.9764], ["Ge", 0.2401, 0.0269, 0.004], ["Si", 0.9694, 0.7738, 0.9997], ["Ge", 0.2397, 0.4775, 0.0094], ["Si", 0.4693, 0.2916, 0.9966], ["Ge", 0.7419, 0.9921, 0.0038], ["Si", 0.5098, 0.697, 0.0033], ["Ge", 0.7366, 0.5039, 0.9972], ["O", 0.5605, 0.2885, 0.7377], ["O", 0.1819, 0.4955, 0.6289], ["O", 0.7663, 0.3461, 0.5575], ["O", 0.9843, 0.2993, 0.9508], ["O", 0.2905, 0.2701, 0.4785], ["O", 0.6872, 0.1691, 0.799], ["O", 0.2588, 0.5815, 0.7593], ["O", 0.9747, 0.0587, 0.9477], ["O", 0.0986, 0.2692, 0.7377], ["O", 0.8671, 0.8948, 0.7967], ["O", 0.1104, 0.4372, 0.797], ["Zr", 0.9236, 0.2328, 0.5683], ["Zr", 0.6447, 0.9205, 0.6824], ["O", 0.0098, 0.9149, 0.8733], ["O", 0.0927, 0.6499, 0.5549], ["Zr", 0.4436, 0.6138, 0.5653], ["O", 0.2521, 0.9238, 0.6464], ["Ga", 0.0978, 0.6338, 0.9284], ["O", 0.3066, 0.9777, 0.9568], ["Zr", 0.3322, 0.3473, 0.6306], ["O", 0.1491, 0.1564, 0.9891], ["O", 0.323, 0.2051, 0.7735], ["O", 0.0427, 0.5218, 0.7157], ["O", 0.706, 0.8268, 0.7369], ["O", 0.0114, 0.3844, 0.5703], ["Zr", 0.2503, 0.3818, 0.7635], ["O", 0.0771, 0.1546, 0.5372], ["Ga", 0.8968, 0.8036, 0.7478], ["O", 0.986, 0.0341, 0.7076], ["O", 0.4761, 0.6228, 0.6308], ["O", 0.7029, 0.0954, 0.6932], ["O", 0.7582, 0.1693, 0.6096], ["Ga", 0.9477, 0.0121, 0.8295], ["Ga", 0.6123, 0.6886, 0.7366], ["O", 0.4344, 0.7194, 0.9594], ["O", 0.3712, 0.8782, 0.4464], ["O", 0.458, 0.0504, 0.8117], ["O", 0.5025, 0.0334, 0.4833], ["O", 0.7654, 0.4376, 0.9454], ["O", 0.1052, 0.025, 0.7971], ["Zr", 0.4516, 0.8555, 0.8344], ["Ga", 0.1854, 0.5408, 0.6853], ["O", 0.6312, 0.9016, 0.8297], ["O", 0.2954, 0.4123, 0.696], ["O", 0.6073, 0.6596, 0.7939], ["O", 0.8825, 0.2944, 0.6853], ["O", 0.2396, 0.7101, 0.6871], ["O", 0.6238, 0.6141, 0.4477], ["O", 0.4788, 0.8481, 0.8981], ["Ga", 0.633, 0.2897, 0.5966], ["O", 0.7836, 0.822, 0.5733], ["Ga", 0.6153, 0.1415, 0.5111], ["Ga", 0.0523, 0.5259, 0.5922], ["O", 0.8602, 0.0601, 0.5439], ["O", 0.4547, 0.665, 0.8525], ["O", 0.6209, 0.6194, 0.9772], ["Ga", 0.6757, 0.4089, 0.7508], ["O", 0.2694, 0.1754, 0.6455], ["O", 0.4751, 0.0467, 0.6998], ["Ga", 0.15, 0.7867, 0.5823], ["O", 0.5121, 0.2668, 0.6422], ["Zr", 0.3873, 0.7837, 0.6462], ["Ga", 0.62, 0.5671, 0.6554], ["Zr", 0.8792, 0.9326, 0.9235], ["O", 0.7208, 0.9998, 0.9482], ["O", 0.2153, 0.7304, 0.4773], ["Zr", 0.637, 0.3333, 0.904], ["Ga", 0.166, 0.5977, 0.5051], ["Ga", 0.3385, 0.8379, 0.9323], ["O", 0.9836, 0.9463, 0.4711], ["O", 0.9887, 0.7576, 0.9484], ["O", 0.0785, 0.7817, 0.746], ["O", 0.553, 0.2696, 0.9552], ["O", 0.8764, 0.6619, 0.7824], ["Ga", 0.766, 0.4995, 0.5786], ["Ga", 0.3191, 0.0508, 0.6792], ["Zr", 0.8754, 0.1309, 0.6638], ["Ga", 0.0358, 0.1235, 0.7551], ["O", 0.7244, 0.1918, 0.4741], ["O", 0.2252, 0.9941, 0.7235], ["Ga", 0.5625, 0.19, 0.6912], ["O", 0.0078, 0.142, 0.6178], ["O", 0.3411, 0.0206, 0.5606], ["Zr", 0.0694, 0.6103, 0.7832], ["Ga", 0.6659, 0.0636, 0.844], ["O", 0.9332, 0.1638, 0.8019], ["Ga", 0.1509, 0.8335, 0.8615], ["O", 0.8766, 0.3687, 0.45], ["O", 0.7604, 0.7721, 0.4838], ["O", 0.3618, 0.3871, 0.9846], ["O", 0.4854, 0.4431, 0.4803], ["O", 0.8591, 0.8733, 0.9927], ["O", 0.4726, 0.7417, 0.7085], ["Ga", 0.9677, 0.3734, 0.7257], ["Zr", 0.8611, 0.7605, 0.6302], ["O", 0.4403, 0.4357, 0.5846], ["Zr", 0.502, 0.2362, 0.8004], ["O", 0.525, 0.8921, 0.6366], ["O", 0.8913, 0.5881, 0.6038], ["O", 0.5366, 0.2524, 0.5454], ["O", 0.616, 0.0175, 0.5518], ["Ga", 0.9151, 0.4049, 0.9142], ["O", 0.2816, 0.9297, 0.8472], ["O", 0.0513, 0.5123, 0.4781], ["O", 0.3594, 0.8396, 0.7774], ["O", 0.8131, 0.0294, 0.8696], ["O", 0.572, 0.2024, 0.8663], ["O", 0.0536, 0.7818, 0.6308], ["Zr", 0.0984, 0.867, 0.6903], ["Ga", 0.0057, 0.0038, 0.5227], ["Zr", 0.2848, 0.0209, 0.7849], ["O", 0.8374, 0.3807, 0.7656], ["O", 0.2711, 0.2777, 0.5742], ["O", 0.3135, 0.7392, 0.5885], ["O", 0.7033, 0.7137, 0.6593], ["O", 0.6815, 0.4409, 0.6261], ["O", 0.2111, 0.7528, 0.9089], ["O", 0.9159, 0.805, 0.6908], ["Ga", 0.7548, 0.9944, 0.5828], ["O", 0.6341, 0.5339, 0.7143], ["Ga", 0.3259, 0.7207, 0.74], ["O", 0.7914, 0.9467, 0.6398], ["Zr", 0.7508, 0.7594, 0.8205], ["O", 0.0047, 0.5315, 0.8985], ["Zr", 0.198, 0.1034, 0.5841], ["Ga", 0.6838, 0.7512, 0.5332], ["Zr", 0.5601, 0.6744, 0.907], ["Zr", 0.3829, 0.3517, 0.5247], ["O", 0.3979, 0.4041, 0.8074], ["O", 0.6446, 0.599, 0.556], ["Ga", 0.8142, 0.2781, 0.8138], ["O", 0.8116, 0.3287, 0.8718], ["O", 0.5133, 0.7837, 0.5363], ["O", 0.7211, 0.7216, 0.8822], ["O", 0.628, 0.4051, 0.8076], ["Ga", 0.5122, 0.5214, 0.8263], ["O", 0.1734, 0.5851, 0.9757], ["O", 0.5582, 0.4897, 0.8875], ["O", 0.1341, 0.1145, 0.4444], ["O", 0.1071, 0.9335, 0.5622], ["O", 0.1147, 0.7026, 0.8308], ["Ga", 0.4671, 0.9452, 0.5367], ["O", 0.3078, 0.5318, 0.5283]]}, "structure_after_r2scan": {"lattice_angstrom": [[10.99, 0.0, 0.0], [0.0, 10.99, 0.0], [0.0, 0.0, 31.774]], "sites_fractional": [["Si", 0.0282, 0.0168, 0.4274], ["Si", 0.2307, 0.2217, 0.4323], ["Si", 0.9787, 0.47, 0.4345], ["Si", 0.2714, 0.7719, 0.4317], ["Si", 0.4698, 0.9816, 0.4323], ["Si", 0.7765, 0.2649, 0.4323], ["Si", 0.5223, 0.5107, 0.4349], ["Si", 0.7237, 0.7217, 0.4361], ["Ge", 0.1226, 0.3689, 0.3911], ["Si", 0.3762, 0.1269, 0.3891], ["Ge", 0.1278, 0.8685, 0.3872], ["Si", 0.3798, 0.6228, 0.3929], ["Ge", 0.6262, 0.369, 0.3913], ["Si", 0.8822, 0.1272, 0.389], ["Ge", 0.6232, 0.8719, 0.3936], ["Si", 0.8764, 0.6237, 0.3943], ["Si", 0.0007, 0.2495, 0.3446], ["Ge", 0.2524, 0.0012, 0.3443], ["Si", 0.9957, 0.7448, 0.3467], ["Ge", 0.2511, 0.5009, 0.3477], ["Si", 0.5005, 0.2496, 0.3461], ["Ge", 0.7503, 0.0001, 0.3475], ["Si", 0.4987, 0.7483, 0.3469], ["Ge", 0.752, 0.5016, 0.3469], ["Si", 0.1236, 0.1264, 0.3026], ["Si", 0.3764, 0.3736, 0.3026], ["Si", 0.1236, 0.6264, 0.3026], ["Si", 0.3764, 0.8736, 0.3026], ["Si", 0.6236, 0.1264, 0.3026], ["Si", 0.8764, 0.3736, 0.3026], ["Si", 0.6236, 0.6264, 0.3026], ["Si", 0.8764, 0.8736, 0.3026], ["Si", 0.9986, 0.0014, 0.2604], ["Si", 0.2514, 0.2486, 0.2604], ["Si", 0.9986, 0.5014, 0.2604], ["Si", 0.2514, 0.7486, 0.2604], ["Si", 0.4986, 0.0014, 0.2604], ["Si", 0.7514, 0.2486, 0.2604], ["Si", 0.4986, 0.5014, 0.2604], ["Si", 0.7514, 0.7486, 0.2604], ["Ge", 0.1236, 0.3736, 0.2171], ["Si", 0.3764, 0.1264, 0.2171], ["Ge", 0.1236, 0.8736, 0.2171], ["Si", 0.3764, 0.6264, 0.2171], ["Ge", 0.6236, 0.3736, 0.2171], ["Si", 0.8764, 0.1264, 0.2171], ["Ge", 0.6236, 0.8736, 0.2171], ["Si", 0.8764, 0.6264, 0.2171], ["Si", 0.9986, 0.2486, 0.1729], ["Ge", 0.2514, 0.0014, 0.1729], ["Si", 0.9986, 0.7486, 0.1729], ["Ge", 0.2514, 0.5014, 0.1729], ["Si", 0.4986, 0.2486, 0.1729], ["Ge", 0.7514, 0.0014, 0.1729], ["Si", 0.4986, 0.7486, 0.1729], ["Ge", 0.7514, 0.5014, 0.1729], ["Si", 0.1236, 0.1264, 0.1297], ["Si", 0.3764, 0.3736, 0.1297], ["Si", 0.1236, 0.6264, 0.1297], ["Si", 0.3764, 0.8736, 0.1297], ["Si", 0.6236, 0.1264, 0.1297], ["Si", 0.8764, 0.3736, 0.1297], ["Si", 0.6236, 0.6264, 0.1297], ["Si", 0.8764, 0.8736, 0.1297], ["Si", 0.9973, 0.0037, 0.0855], ["Si", 0.2473, 0.2532, 0.0875], ["Si", 0.0014, 0.4993, 0.0868], ["Si", 0.2495, 0.7514, 0.0866], ["Si", 0.4963, 0.0013, 0.0867], ["Si", 0.7551, 0.25, 0.0849], ["Si", 0.5016, 0.499, 0.0904], ["Si", 0.7482, 0.7478, 0.0856], ["Ge", 0.0954, 0.3485, 0.0434], ["Si", 0.3806, 0.1357, 0.0443], ["Ge", 0.1221, 0.8747, 0.0409], ["Si", 0.3692, 0.6102, 0.0489], ["Ge", 0.6177, 0.3732, 0.0445], ["Si", 0.8853, 0.1373, 0.0385], ["Ge", 0.6055, 0.8622, 0.0422], ["Si", 0.8775, 0.6229, 0.0418], ["Si", 0.007, 0.179, 0.9766], ["Ge", 0.2395, 0.0289, 0.0019], ["Si", 0.9684, 0.7743, 0.0002], ["Ge", 0.2457, 0.4733, 0.0079], ["Si", 0.4709, 0.2848, 0.9992], ["Ge", 0.7434, 0.9939, 0.004], ["Si", 0.5076, 0.7003, 0.004], ["Ge", 0.7319, 0.5074, 0.9978], ["O", 0.5482, 0.2944, 0.7377], ["O", 0.1755, 0.5012, 0.6276], ["O", 0.7589, 0.3527, 0.5563], ["O", 0.9754, 0.2964, 0.949], ["O", 0.2889, 0.2698, 0.4764], ["O", 0.6787, 0.1764, 0.7997], ["O", 0.2478, 0.5799, 0.7566], ["O", 0.9802, 0.0592, 0.9465], ["O", 0.0854, 0.2706, 0.7363], ["O", 0.8584, 0.9029, 0.7946], ["O", 0.0932, 0.44, 0.7931], ["Zr", 0.9132, 0.2367, 0.5667], ["Zr", 0.6306, 0.9359, 0.6793], ["O", 0.0048, 0.9117, 0.871], ["O", 0.0862, 0.6516, 0.5527], ["Zr", 0.4368, 0.617, 0.563], ["O", 0.243, 0.9274, 0.6444], ["Ga", 0.0964, 0.6302, 0.928], ["O", 0.301, 0.98, 0.9533], ["Zr", 0.322, 0.3521, 0.6273], ["O", 0.151, 0.1589, 0.9862], ["O", 0.3117, 0.2015, 0.77], ["O", 0.0293, 0.5253, 0.7132], ["O", 0.7001, 0.8426, 0.7298], ["O", 0.0057, 0.3844, 0.5723], ["Zr", 0.2365, 0.3777, 0.7621], ["O", 0.0672, 0.1596, 0.5356], ["Ga", 0.8837, 0.8142, 0.7452], ["O", 0.9724, 0.0364, 0.7068], ["O", 0.4657, 0.6251, 0.629], ["O", 0.6903, 0.1085, 0.6904], ["O", 0.7495, 0.1757, 0.6077], ["Ga", 0.9428, 0.0149, 0.8289], ["Ga", 0.6066, 0.7041, 0.7346], ["O", 0.4346, 0.7284, 0.9596], ["O", 0.3686, 0.8792, 0.4456], ["O", 0.4501, 0.0489, 0.8076], ["O", 0.4994, 0.0351, 0.4812], ["O", 0.7572, 0.4378, 0.9454], ["O", 0.0969, 0.0262, 0.7954], ["Zr", 0.4542, 0.8449, 0.8299], ["Ga", 0.1757, 0.5412, 0.6846], ["O", 0.627, 0.9129, 0.8323], ["O", 0.2828, 0.411, 0.6952], ["O", 0.5939, 0.7053, 0.7923], ["O", 0.8739, 0.2994, 0.6841], ["O", 0.2303, 0.7119, 0.6857], ["O", 0.6233, 0.615, 0.447], ["O", 0.4687, 0.8389, 0.8939], ["Ga", 0.6226, 0.2954, 0.5945], ["O", 0.7741, 0.8257, 0.5722], ["Ga", 0.6109, 0.1433, 0.5088], ["Ga", 0.0453, 0.5301, 0.5908], ["O", 0.8528, 0.0624, 0.5428], ["O", 0.4453, 0.6551, 0.8511], ["O", 0.6161, 0.6207, 0.9765], ["Ga", 0.66, 0.4182, 0.7518], ["O", 0.2577, 0.1795, 0.6427], ["O", 0.4635, 0.0551, 0.6966], ["Ga", 0.142, 0.7901, 0.5794], ["O", 0.5006, 0.2738, 0.6404], ["Zr", 0.3763, 0.7862, 0.6441], ["Ga", 0.6083, 0.5703, 0.6549], ["Zr", 0.8816, 0.9351, 0.9244], ["O", 0.7243, 0.004, 0.9477], ["O", 0.2116, 0.7332, 0.4761], ["Zr", 0.6303, 0.3279, 0.9073], ["Ga", 0.1605, 0.5996, 0.5027], ["Ga", 0.3333, 0.838, 0.9307], ["O", 0.9762, 0.9502, 0.4692], ["O", 0.9917, 0.7544, 0.9492], ["O", 0.0674, 0.7845, 0.7441], ["O", 0.5538, 0.2559, 0.9573], ["O", 0.8621, 0.6709, 0.7796], ["Ga", 0.7572, 0.5047, 0.5781], ["Ga", 0.3059, 0.0567, 0.6772], ["Zr", 0.867, 0.1364, 0.6625], ["Ga", 0.0254, 0.1241, 0.7539], ["O", 0.7236, 0.1948, 0.4734], ["O", 0.214, 0.9951, 0.7211], ["Ga", 0.5496, 0.201, 0.6899], ["O", 0.9965, 0.1445, 0.6166], ["O", 0.3341, 0.0252, 0.5584], ["Zr", 0.0549, 0.615, 0.7803], ["Ga", 0.6636, 0.0719, 0.8464], ["O", 0.9255, 0.1676, 0.8008], ["Ga", 0.1468, 0.8303, 0.8599], ["O", 0.8727, 0.3708, 0.4484], ["O", 0.7576, 0.7741, 0.4827], ["O", 0.3675, 0.3809, 0.9842], ["O", 0.4818, 0.4478, 0.4792], ["O", 0.8598, 0.874, 0.9912], ["O", 0.4641, 0.7443, 0.7054], ["Ga", 0.955, 0.3778, 0.7256], ["Zr", 0.8513, 0.7638, 0.6284], ["O", 0.435, 0.4383, 0.5824], ["Zr", 0.4896, 0.2311, 0.7996], ["O", 0.5136, 0.8944, 0.6342], ["O", 0.8847, 0.5921, 0.6021], ["O", 0.5312, 0.2546, 0.5432], ["O", 0.6078, 0.0216, 0.5506], ["Ga", 0.9066, 0.4062, 0.9142], ["O", 0.2789, 0.921, 0.8426], ["O", 0.0465, 0.51, 0.4775], ["O", 0.3546, 0.8387, 0.7733], ["O", 0.8127, 0.035, 0.8695], ["O", 0.5618, 0.2026, 0.8664], ["O", 0.0461, 0.786, 0.628], ["Zr", 0.0904, 0.867, 0.6881], ["Ga", 0.9977, 0.0081, 0.5204], ["Zr", 0.2769, 0.0159, 0.783], ["O", 0.8225, 0.3856, 0.7655], ["O", 0.264, 0.2817, 0.5718], ["O", 0.3057, 0.743, 0.5861], ["O", 0.6969, 0.7116, 0.6564], ["O", 0.6717, 0.4448, 0.6253], ["O", 0.2082, 0.7499, 0.9065], ["O", 0.9101, 0.8062, 0.6884], ["Ga", 0.7464, 0.9978, 0.581], ["O", 0.6239, 0.5446, 0.715], ["Ga", 0.3206, 0.7163, 0.7377], ["O", 0.7807, 0.9525, 0.6384], ["Zr", 0.7453, 0.7682, 0.8215], ["O", 0.9956, 0.5332, 0.8981], ["Zr", 0.1906, 0.1072, 0.5814], ["Ga", 0.6766, 0.7543, 0.5311], ["Zr", 0.5504, 0.6692, 0.9079], ["Zr", 0.379, 0.3549, 0.5216], ["O", 0.374, 0.3881, 0.8108], ["O", 0.6368, 0.6031, 0.5547], ["Ga", 0.8084, 0.2815, 0.8139], ["O", 0.8012, 0.3316, 0.8711], ["O", 0.5064, 0.7875, 0.5345], ["O", 0.707, 0.7155, 0.8808], ["O", 0.6056, 0.4193, 0.8068], ["Ga", 0.4803, 0.5006, 0.8337], ["O", 0.1938, 0.5705, 0.9679], ["O", 0.5394, 0.4793, 0.8913], ["O", 0.1323, 0.1143, 0.4437], ["O", 0.1008, 0.9377, 0.5596], ["O", 0.1051, 0.7014, 0.8283], ["Ga", 0.4598, 0.949, 0.5344], ["O", 0.3013, 0.5343, 0.527]]}, "definitions": "The barrier for holes is the channel's valence edge less the insulator's, and that for electrons is the insulator's conduction edge less the channel's. By our own rule, the glass's valence edge passes over one filled level for every 20 anions, which in oxides usually puts it 0.2 to 0.7 eV under the highest, and with nitrogen can put it further. Its conduction edge passes over up to as many empty levels that are spread over fewer than ten atoms.", "run_times": ["r²SCAN and HSE06 on the channel's crystal in our DFT code (8 atoms): 120 s on 16 vCPUs (Intel Xeon).", "melt, quench and vibrations of the glass with PET-MAD, 6 runs (108 atoms): 845 to 2,530 s each on 4 vCPUs (AMD EPYC, Intel Xeon).", "r²SCAN relaxation of the glass in our DFT code, 6 runs (108 atoms): 100 to 278 s each on 16 vCPUs (AMD EPYC, Intel Xeon).", "levels of the glass in our DFT code, once with HSE06 and twice with dielectric-dependent PBE0, 6 runs (108 atoms): 224 to 487 s each on 16 vCPUs (AMD EPYC, Intel Xeon).", "melt and quench of the insulator on the channel with PET-MAD, 10 runs (231 atoms): 734 to 1,105 s each on 16 vCPUs (AMD EPYC, Intel Xeon).", "r²SCAN relaxation of the stack in our DFT code, 10 runs (231 atoms): 172 to 431 s each on 16 vCPUs (Intel Xeon)."]}